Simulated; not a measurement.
{"formula": "ScHfRhIr", "space_group": "F-43m", "property": "Bader charges", "method": {"name": "r²SCAN, with Bader's analysis of the density", "program": "our DFT code", "known_error": "In our tests on over 100 crystals, our DFT code's and VASP's mean charges of an element differed by 0.01 e in the median, and by about 0.3 e at most, in perchlorates, where our DFT code's match a calculation with all the electrons."}, "notes": ["A Bader charge is not an oxidation state: in a salt it's usually smaller, and in an alloy it also counts how the atoms share the space.", "Our own script averages the atoms' charges, and gives any maximum of the density on a bond between two like atoms of a non-metal or metalloid to those atoms.", "Electrons between the atoms, as in an electride, count as an atom's unless the density has a maximum there.", "The values leave out spin–orbit coupling."], "structure": {"cell": {"a": 6.475}, "sites": [["Sc", "4a", 0, 0, 0], ["Hf", "4b", 0.5, 0.5, 0.5], ["Rh", "4c", 0.25, 0.25, 0.25], ["Ir", "4d", 0.75, 0.75, 0.75]], "relaxed_in": "r²SCAN", "starting_structure": "a calculated one from the Alexandria database"}, "values": {"mean_charges_e": {"Sc": 1.62, "Hf": 1.71, "Rh": -1.31, "Ir": -2.02}, "mean_basin_volumes_Å3": {"Sc": 9.7, "Hf": 12.9, "Rh": 20.6, "Ir": 24.6}}, "ground_state": {"method": "r²SCAN", "program": "our DFT code", "energy_above_hull_meV_per_atom": 18, "magnetic_order": "none"}, "run_times": {"this_property": ["Our DFT code, r²SCAN single point with Bader charges (4 atoms, 15×15×15 k-mesh): 15 s on 4 vCPUs (AMD EPYC)."]}}